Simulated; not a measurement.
{"formula": "TiAl", "space_group": "P4/mmm", "property": "dilute substitutional solute", "of": {"solute": "Nb"}, "method": {"name": "r²SCAN supercell, relaxed in a fixed cell and corrected for its strain", "program": "dft", "known_error": "In pure non-magnetic metals, plain r²SCAN missed 22 measured heats of solution by 0.13 eV on average and up to 0.5, 32 changes of volume by 0.6 Å³ and up to 3.8, with transition metals' the worst, and 18 bindings with a vacancy by 0.07 eV and up to 0.2, and all three heats at saturation were 0.3 to 0.7 eV too high; no compound was checked; no magnet was checked in this functional."}, "notes": ["Those differ slightly, which adds to the error of any difference between the runs, and can by itself fail a check.", "One atom of Nb took the place of one of Ti or Al in an antiferromagnetic supercell of 48 atoms that repeats every 9.4 Å, and the atoms were relaxed in the fixed cell. Each of two unlike sites was calculated.", "No site between the atoms was calculated. Each relaxation kept its starting symmetry, so a lower form with less would have been missed. Zero-point motion and the entropy of vibrations are left out."], "caution": "Some of these results are doubtful; see the notes after them.", "structure": {"cell": {"a": 2.81, "c": 4.075}, "sites": [["Ti", "1a", 0, 0, 0], ["Al", "1d", 0.5, 0.5, 0.5]], "relaxed_in": "r²SCAN", "starting_structure": "a calculated one from the Materials Project"}, "values": {"heat_of_solution_from_its_element_eV": null, "heat_of_solution_at_saturation_eV": null, "change_of_volume_Å3_per_solute_atom": null}, "ground_state": {"method": "r²SCAN", "program": "dft", "energy_above_hull_meV_per_atom": 0, "magnetic_order": "antiferromagnetic", "kind_of_order_is_decided_in_this_method": false}, "notes_on_the_results": {"notes": ["With the Nb on Al, a check fails. It changes the moments of atoms over 5.7 Å away by up to 0.6 μB, so the supercell has left the crystal's magnetic state. So the numbers below are only as calculated, and none counts as a value.", "Its heat of solution on Ti is −0.33 eV, counted from bcc Nb (space group Im-3m), so dissolving it gives off heat. That is for the growth of the host that favours the solute most, with a chemical potential, counted from the element at 0 K, of −0.37 eV for Ti, in equilibrium with solid Ti₂Al₃ (structure by analogy). It would be 0.34 eV on Al, in the growth that favours each. So those differences aren't site preferences. In a growth in which the host is poorest in Ti, the Nb prefers the site of Ti to that of Al by 0.90 eV. In a growth in which the host is poorest in Al, the Nb prefers the site of Ti to that of Al by 0.45 eV. At saturation the heat on Ti is 0.00 eV, with chemical potentials, counted from the elements at 0 K, of −0.33 eV for Nb and −0.37 eV for Ti, in equilibrium with solid Ti₅NbAl₆ (structure by analogy). That heat depends on how stable solid Ti₅NbAl₆ really is, for which only a predicted structure was used. With little or no cost even then, it may dissolve far beyond the dilute limit, or form a compound that isn't listed.", "Relaxing moves the nearest atoms: 4 Ti by under 0.01 Å on average; 8 Al by 0.01 Å outwards on average. By the cell's stress and the host's bulk modulus, each atom of Nb would swell the crystal by 1.1 Å³, or 7% of a mean atom's volume. The Nb has a moment of 0.18 μB. A real solute's may fluctuate or be screened, which this calculation can't show, and its size and heat depend on it. The cell has a net moment of 0.28 μB, along the solute's.", "The remaining notes are on the crystal's structure and ground state.", "The magnetic order is undecided, since the lowest states are too close to rank with confidence. Only some starts reach its moments, and DFT often gives such a metal moments that the real one lacks, so this one's may not be real."]}, "run_times": {"this_property": ["Choice of a supercell: 3 s on 16 vCPUs (AMD EPYC).", "r²SCAN single point, 8 runs (spin-polarised): from 29 s (4 atoms, 2,520 k-points) to 5.0 min (48 atoms, 210 k-points) on 16 vCPUs (AMD EPYC), summing to 14 min.", "r²SCAN relaxation in a fixed cell, 4 runs (48 atoms, 3×3×3 k-mesh, spin-polarised): from 56 s (4 steps) to 3.3 min (2 steps) on 16 vCPUs (AMD EPYC), summing to 7.4 min.", "r²SCAN relaxation in a fixed cell, with its SCF unconverged (48 atoms, 3×3×3 k-mesh, spin-polarised): 15 min on 16 vCPUs (AMD EPYC).", "r²SCAN relaxation in a fixed cell (48 atoms, 3×3×3 k-mesh, spin-polarised, 4 steps): 23 min on 32 vCPUs (AMD EPYC).", "r²SCAN single point (48 atoms, 210 k-points, spin-polarised): 3.3 h on 16 vCPUs (AMD EPYC).", "Together these used 74 vCPU-hours.", "Its runs, timed or not, include those on the perfect crystal, but not any shared ones behind its elements' energies and its competing phases."]}}